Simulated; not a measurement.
{"formula": "TaMoC", "space_group": "P4/nmm", "property": "electric field gradients and quadrupole couplings", "method": {"name": "r²SCAN", "program": "dft", "known_error": "In our tests on 74 crystals, 83 quadrupole couplings of various elements lay typically 10% from the measured ones, and within 25% four times in five, though small ones can be far off."}, "notes": ["The gradients are for atoms at rest. Vzz is the tensor's principal value of largest size. A coupling is the size of eQVzz/h, for the isotope's tabulated quadrupole moment Q (Stone, IAEA, INDC(NDS)-0833, 2021).", "Spin–orbit coupling is left out, which can move the gradients at and beside Ta. In our tests it moved some heavy elements' by next to nothing, and Bi's in Bi₂Se₃ by over half."], "caution": "Some of these results are doubtful; see the notes after them.", "values": {"sites": {"Ta": {"Vzz_1e21_V_per_m2": 1.83, "asymmetry": 0.0, "isotope": "181Ta", "quadrupole_coupling_size_MHz": 141, "highest_NQR_line_MHz": 30.1}, "Mo": {"Vzz_1e21_V_per_m2": -4.84, "asymmetry": 0.0, "Vzz_axis": "along c (towards a neighbouring C)", "isotope": "95Mo", "quadrupole_coupling_size_MHz": 2.57, "highest_NQR_line_MHz": 0.772}, "C": {"Vzz_1e21_V_per_m2": -0.68, "asymmetry": 0.0}}}, "structure": {"origin_choice": 2, "cell": {"a": 3.168, "c": 7.684}, "sites": [["Ta", "2c", 0.25, 0.25, 0.1437], ["Mo", "2c", 0.25, 0.25, 0.587], ["C", "2c", 0.25, 0.25, 0.8627]], "relaxed_in": "r²SCAN", "starting_structure": "a guess, made by putting other elements into another crystal's structure, and relaxing or resizing it with learned potentials"}, "ground_state": {"method": "r²SCAN", "program": "dft", "energy_above_hull_meV_per_atom": 3, "magnetic_order": "none"}, "notes_on_the_results": {"notes": ["By Löwdin's projections, Mo's d orbitals hold 5.24 electrons, and dxy + dx²−y² − (dxz + dyz)/2 − dz² is +0.09, with z along the axis of Vzz. These counts move charge from anions to cations, so they compare only between sites with like neighbours, and to about 0.03 electron. A positive imbalance makes Vzz more positive, but uneven p orbitals, which aren't counted, often outweigh it.", "At Ta and C, a coarser mesh of k-points may change the gradient by up to a quarter, or by 0.04 × 10²¹ V/m² where it is small."]}, "run_times": {"this_property": ["r²SCAN single point with electric field gradients (6 atoms, 5,054 k-points): 6 s on 16 vCPUs (Intel Xeon).", "r²SCAN single point with electric field gradients (6 atoms, 2,352 k-points): 9 s on 4 vCPUs (AMD EPYC).", "r²SCAN single point (6 atoms, 1,152 k-points): 7 s on 4 vCPUs (AMD EPYC).", "Together these used 2.7 vCPU-minutes."]}}